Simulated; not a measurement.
{"formula": "C12H10N4O2", "space_group": "P2_1/c", "property": "relaxed structure and formation energy", "method": {"name": "r²SCAN+rVV10", "program": "dft", "known_error": "On molecular and organic crystals with hydrogen in our tests, none with a Hubbard U, it put 14 formation energies 0.1 eV per atom below their measured enthalpies, and made volumes 5% too small, on average. Its competing phases and elements may have used any of our builds. Put on one zero, their energies agreed within 0.13 meV per atom in nine of ten, but about one magnetic run in fifty ended in another state."}, "notes": ["The hull is built from a list of measured and predicted phases of these elements, in the same method. Most of those were relaxed by a learned potential and then loosely by DFT, which in a few left the potential's cell as it was.", "The formation energy leaves out zero-point energy, which matters with so much hydrogen, and in our tests those of compounds rich in N–H bonds lay 0.06 to 0.19 eV per atom below their measured enthalpies.", "The cohesive energy is relative to free atoms, and not to free molecules.", "An organic compound can lie far above the hull and still keep, since its bonds change only over high barriers.", "The groups are judged by their atoms' distances, and leave out bonds to metals.", "A label such as C1 counts that element's sites, in the structure's order.", "The formation energy is relative to graphite, H₂ molecules, O₂ molecules and N₂ molecules.", "Our list of phases has no other structure of this formula, so none was compared.", "In a crystal of molecules, the gap in r²SCAN+rVV10 was typically 35 to 45% narrower than by G₀W₀ in our tests."], "caution": "Some of these results are doubtful; see the notes after them.", "values": {"formation_energy_eV_per_atom": -0.151, "energy_above_hull_meV_per_atom": 209, "cohesive_energy_eV_per_atom": 5.18, "band_gap_eV": 3.01, "gap_is_direct": false, "least_direct_gap_eV": 3.08, "density_g_per_cm3": 1.62, "volume_Å3_per_atom": 8.85, "magnetic_order": "none", "covalent_groups_of_non_metals_per_formula_unit": {"C12H10N4O2": 1}, "dimensions_of_bonding": 0, "is_polar": false, "nearest_neighbours_Å": {"H–N": 1.03, "C–H": 1.08, "C–O": 1.23, "C–N": 1.33}, "neighbours": {"C1": "1 O at 1.23 Å, 1 N at 1.35 Å (O–C–N 126°) and 1 C at 1.54 Å", "C2 and C5": "1 H at 1.08 to 1.09 Å, 1 N at 1.33 to 1.34 Å and 1 C at 1.39 to 1.40 Å (N–C–C 122°)", "C3 and C6": "1 H at 1.08 Å and 2 C at 1.38 to 1.40 Å (C–C–C 119°)", "C4": "1 N at 1.40 Å and 2 C at 1.40 Å", "H1, H2, H4 and H5": "1 C at 1.08 to 1.09 Å", "H3": "1 N at 1.03 Å, facing 1 N at 1.99 Å (N–H···N 160°)", "O": "1 C at 1.23 Å", "N1": "1 H at 1.03 Å and 2 C at 1.35 and 1.40 Å (C–N–C 127°)", "N2": "2 C at 1.33 and 1.34 Å (120° apart)"}, "lowest_mixture_of_other_formulas": [{"formula": "NH4CH2O2N", "space_group": "Ibam", "share_of_atoms": 0.393, "formation_energy_eV_per_atom": -0.731, "structure_is_from": "the Materials Project"}, {"formula": "C", "share_of_atoms": 0.375}, {"formula": "NH3", "space_group": "P2_13", "share_of_atoms": 0.143, "formation_energy_eV_per_atom": -0.365, "structure_is_from": "the Materials Project"}, {"formula": "C3H6N6", "space_group": "P2_1/c", "share_of_atoms": 0.089, "formation_energy_eV_per_atom": -0.23}], "energy_above_that_mixture_meV_per_atom": 209}, "structure": {"cell": {"a": 3.665, "b": 12.649, "c": 10.913, "beta": 101.64}, "sites": [["C", "4e", 0.0453, 0.0422, 0.4545], ["C", "4e", 0.3002, 0.2343, 0.333], ["C", "4e", 0.318, 0.6195, 0.5071], ["C", "4e", 0.3694, 0.2131, 0.4614], ["C", "4e", 0.4121, 0.6031, 0.6355], ["C", "4e", 0.4296, 0.7119, 0.4582], ["H", "4e", 0.1588, 0.1767, 0.267], ["H", "4e", 0.1636, 0.5606, 0.4456], ["H", "4e", 0.2974, 0.1222, 0.6117], ["H", "4e", 0.3385, 0.531, 0.6789], ["H", "4e", 0.3644, 0.7275, 0.3587], ["O", "4e", 0.0649, 0.534, 0.1588], ["N", "4e", 0.2522, 0.1221, 0.515], ["N", "4e", 0.4035, 0.1752, 0.7869]], "relaxed_in": "r²SCAN+rVV10", "before_relaxation": {"source": "a measured one from the Crystallography Open Database", "space_group": "P2_1/c", "cell": {"a": 3.899, "b": 12.662, "c": 11.118, "beta": 102.34}, "sites": [["C", "4e", 0.0482, 0.0411, 0.4553], ["C", "4e", 0.2891, 0.2326, 0.3361], ["C", "4e", 0.3268, 0.6246, 0.51], ["C", "4e", 0.3606, 0.2116, 0.4614], ["C", "4e", 0.4167, 0.6093, 0.6351], ["C", "4e", 0.4384, 0.7151, 0.4607], ["H", "4e", 0.1611, 0.1832, 0.2827], ["H", "4e", 0.1926, 0.5747, 0.4593], ["H", "4e", 0.2968, 0.1173, 0.5935], ["H", "4e", 0.3438, 0.5476, 0.6676], ["H", "4e", 0.3798, 0.7269, 0.3762], ["O", "4e", 0.0462, 0.5307, 0.1558], ["N", "4e", 0.2409, 0.1215, 0.5145], ["N", "4e", 0.3962, 0.1789, 0.7883]]}}, "measured": ["Measured at 297 K: a = 3.899 Å, b = 12.662 Å, c = 11.118 Å and β = 102.34° (Liu et al., Acta Crystallographica E, 2013; COD 2237622). The relaxed volume is 7.6% smaller. In the measured cell, the relaxed fractional coordinates put every atom but H within 0.09 Å of its measured place, and every H within 0.25 Å. A measured place of H is often rough, above all where it was found with X-rays, which hardly see H and put it too near the atom that it is bonded to."], "notes_on_the_results": {"notes": ["DFT reaches this structure both by itself and after a learned potential has taken the relaxation's first steps. No distortion of lower symmetry was looked for, except any that an order of spins or orbitals brings, so the crystal may be unstable against one.", "Its volume ends 8% smaller and its cell's a ends 6% shorter than in the measured structure from which it began. The calculation leaves out thermal and zero-point expansion.", "The strongest bonds, judged by their lengths, form separate C₁₂H₁₀O₂N₄ groups, and the shortest contact between those is H–N at 1.99 Å. Between atoms other than H it is N–N at 2.98 Å.", "No moments survive from a start with parallel spins.", "The band gap is indirect, from a point near k = (0.22, 0, −0.58) to Γ. The least direct gap lies at Γ. Here k is in the reciprocal axes of the conventional cell."]}, "run_times": {"relaxation_and_ground_state": ["The learned potential PET-MAD, first guess at the structure, which DFT may not use (56 atoms): 19 s on 4 vCPUs (Intel Xeon).", "r²SCAN+rVV10 single point, 2 runs (56 atoms, 20 k-points, spin-polarised): 12 to 13 s each on 16 vCPUs (AMD EPYC).", "r²SCAN+rVV10 relaxation, 5 runs (56 atoms): from 6 s (20 k-points, 2 steps) to 30 s (20 k-points, 14 steps) on 16 vCPUs (AMD EPYC), summing to 82 s.", "r²SCAN+rVV10 single point with band energies, 2 runs (56 atoms, 20 k-points): 15 s (bands at 15 k-points) and 18 s (bands at 67 k-points) on 16 vCPUs (AMD EPYC).", "Together these used 39 vCPU-minutes."]}}